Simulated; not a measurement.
{"formula": "CdNi(SO4)2", "space_group": "P-3m1", "property": "band gap", "method": {"name": "HSE06, without phonons or spin–orbit coupling", "program": "dft", "known_error": "In our tests on 44 magnetic insulators of 3d metals, HSE06 missed the measured gap, mostly an edge of absorption, by 0.7 eV on average, and was usually too wide."}, "notes": ["Whether the gap is direct is judged in the zone of the magnetic cell, which is twice as large as the crystal's primitive cell and folds its bands.", "Excitations within a partly filled d shell can absorb light far below this gap.", "The remaining notes are on the crystal's structure and ground state.", "r²SCAN+U can choose the wrong magnetic order, or give one to a crystal that really has none."], "structure": {"cell": {"a": 5.098, "c": 6.394}, "sites": [["Cd", "1a", 0, 0, 0], ["Ni", "1b", 0, 0, 0.5], ["S", "2d", "1/3", "2/3", 0.2124], ["O", "2d", "1/3", "2/3", 0.9852], ["O", "6i", 0.1741, 0.8259, 0.2882]], "relaxed_in": "r²SCAN+U (U = 2.4 eV on Ni)", "starting_structure": "a calculated one from the Alexandria database"}, "values": {"band_gap_eV": 5.16, "gap_type": "indirect", "least_direct_gap_eV": 5.35, "sizes_of_the_largest_moments_within_atomic_spheres_μB": {"Ni": 1.77}}, "ground_state": {"method": "r²SCAN+U", "program": "dft", "energy_above_hull_meV_per_atom": 70, "band_gap_eV": 3.96, "magnetic_order": "antiferromagnetic"}, "run_times": {"this_property": ["HSE06 single point with band energies (24 atoms, 30 k-points, bands at 5 k-points, spin-polarised): 38 s on 16 vCPUs (AMD EPYC)."]}}